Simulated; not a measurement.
{"formula": "CeAc2CoO6", "space_group": "P2_1/c", "property": "electric field gradients and quadrupole couplings", "method": {"name": "r²SCAN+U (U = 1 eV on Ce and 2.3 eV on Co)", "program": "dft", "known_error": "In our tests on 74 crystals, none a known magnet or with a U, 83 quadrupole couplings lay typically 10% from the measured ones, but small ones can be far off, and in four salts with nearly degenerate d orbitals Fe's Mössbauer splittings were mostly 1.6 to 3 times too large."}, "notes": ["The gradients are for atoms at rest. Vzz is the tensor's principal value of largest size. A coupling is the size of eQVzz/h, for the isotope's tabulated quadrupole moment Q (Stone, IAEA, INDC(NDS)-0833, 2021). A site's number counts its element's sites in the structure's order.", "Spin–orbit coupling is left out, which can move the gradients at and beside Ce. In our tests it moved some heavy elements' by next to nothing, and Bi's in Bi₂Se₃ by over half.", "We haven't compared a gradient at Ac with measurement, so the known error doesn't cover it.", "The gradients are those of the magnetic state, whose order, uneven filling of the orbitals or slight distortion can give a site a gradient or an asymmetry that the structure's symmetry forbids. Where it makes a site's atoms differ, the largest is given. An NQR line leaves out the hyperfine field of that order, which would split it.", "The remaining notes are on the crystal's structure and ground state.", "In our tests on oxides, the gap in r²SCAN with a U missed measured ones by 0.5 eV on average, and was about as often too wide as too narrow.", "r²SCAN+U can choose the wrong magnetic order, or give one to a crystal that really has none."], "caution": "Some of these results are doubtful; see the notes after them.", "values": {"sites": {"Ce": {"Vzz_1e21_V_per_m2": null}, "Co": {"Vzz_1e21_V_per_m2": 9.43, "asymmetry": 0.38, "Vzz_axis": "at 59° to its shortest bond (to O)", "isotope": "59Co", "quadrupole_coupling_size_MHz": 95.7, "highest_NQR_line_MHz": 20.2}, "Ac": {"Vzz_1e21_V_per_m2": -27.1, "asymmetry": 0.33}, "O1": {"Vzz_1e21_V_per_m2": -1.67, "asymmetry": 0.94, "isotope": "17O", "quadrupole_coupling_size_MHz": 1.03, "highest_NQR_line_MHz": 0.276}, "O2": {"Vzz_1e21_V_per_m2": -1.84, "asymmetry": 0.16, "isotope": "17O", "quadrupole_coupling_size_MHz": 1.14, "highest_NQR_line_MHz": 0.34}, "O3": {"Vzz_1e21_V_per_m2": -2.03, "asymmetry": 0.11, "isotope": "17O", "quadrupole_coupling_size_MHz": 1.25, "highest_NQR_line_MHz": 0.375}}}, "structure": {"cell": {"a": 5.912, "b": 6.034, "c": 10.245, "beta": 124.55}, "sites": [["Ce", "2a", 0, 0, 0], ["Co", "2d", 0.5, 0, 0.5], ["Ac", "4e", 0.2648, 0.0478, 0.7514], ["O", "4e", 0.1558, 0.0342, 0.2553], ["O", "4e", 0.2661, 0.7012, 0.0549], ["O", "4e", 0.3536, 0.2078, 0.0516]], "relaxed_in": "r²SCAN+U (U = 1 eV on Ce and 2.3 eV on Co)", "starting_structure": "a calculated one from the Alexandria database"}, "ground_state": {"method": "r²SCAN+U", "program": "dft", "energy_above_hull_meV_per_atom": 62, "magnetic_order": "antiferromagnetic", "kind_of_order_is_decided_in_this_method": false}, "notes_on_the_results": {"notes": ["In 10²¹ V/m², Vzz comes out as +4.3 (asymmetry 0.83) at Ce. That isn't given as a value, since the f shell may be partly filled, and this calculation can't be relied on for which of its orbitals are filled.", "By Löwdin's projections, Co's d orbitals hold 7.21 electrons, and dxy + dx²−y² − (dxz + dyz)/2 − dz² is +0.35, with z along the axis of Vzz. These counts move charge from anions to cations, so they compare only between sites with like neighbours, and to about 0.03 electron. A positive imbalance makes Vzz more positive, but uneven p orbitals, which aren't counted, often outweigh it.", "Where the asymmetry is near 1, Vzz's sign and axis say little.", "The remaining notes are on the crystal's structure and ground state.", "The magnetic order is undecided, since the lowest states are too close to rank with confidence.", "The electrons with a U may settle in several states, and this is the lowest that a search found in this cell."]}, "run_times": {"this_property": ["r²SCAN+U single point with electric field gradients (20 atoms, 140 k-points, spin-polarised): 94 s on 16 vCPUs (Intel Xeon).", "r²SCAN+U single point (20 atoms, 140 k-points, spin-polarised): 87 s on 16 vCPUs (Intel Xeon).", "Together these used 48 vCPU-minutes."]}}